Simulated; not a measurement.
{"formula": "Be3Mn4Si3O12Se", "space_group": "P-43n", "property": "electric field gradients and quadrupole couplings", "method": {"name": "r²SCAN+U (U = 1.7 eV on Mn)", "program": "dft", "known_error": "In our tests on 74 crystals, none a known magnet or with a U, 83 quadrupole couplings lay typically 10% from the measured ones, but small ones can be far off, and in four salts with nearly degenerate d orbitals Fe's Mössbauer splittings were mostly 1.6 to 3 times too large."}, "notes": ["The gradients are for atoms at rest. Vzz is the tensor's principal value of largest size. A coupling is the size of eQVzz/h, for the isotope's tabulated quadrupole moment Q (Stone, IAEA, INDC(NDS)-0833, 2021).", "The gradients are those of the magnetic state, whose order, uneven filling of the orbitals or slight distortion can give a site a gradient or an asymmetry that the structure's symmetry forbids. Where it makes a site's atoms differ, the largest is given. An NQR line leaves out the hyperfine field of that order, which would split it.", "The remaining notes are on the crystal's structure and ground state.", "In our tests on oxides, the gap in r²SCAN with a U missed measured ones by 0.5 eV on average, and was about as often too wide as too narrow.", "r²SCAN+U can choose the wrong magnetic order, or give one to a crystal that really has none."], "caution": "Some of these results are doubtful; see the notes after them.", "values": {"sites": {"Be": {"Vzz_1e21_V_per_m2": -0.006, "asymmetry": 0.1, "isotope": "9Be", "quadrupole_coupling_size_MHz": 0.007, "highest_NQR_line_MHz": 0.0035}, "Mn": {"Vzz_1e21_V_per_m2": -0.194, "asymmetry": 0.05, "Vzz_axis": "along ⟨111⟩", "isotope": "55Mn", "quadrupole_coupling_size_MHz": 1.55, "highest_NQR_line_MHz": 0.465}, "Si": {"Vzz_1e21_V_per_m2": 0.43, "asymmetry": 0.0}, "O": {"Vzz_1e21_V_per_m2": -4.74, "asymmetry": 0.96, "isotope": "17O", "quadrupole_coupling_size_MHz": 2.93, "highest_NQR_line_MHz": 0.781}, "Se": {"Vzz_1e21_V_per_m2": 0.096, "asymmetry": 0.04}}}, "structure": {"cell": {"a": 8.351}, "sites": [["Be", "6c", 0.25, 0.5, 0], ["Mn", "8e", 0.1774, 0.1774, 0.1774], ["Si", "6d", 0.25, 0, 0.5], ["O", "24i", 0.0793, 0.3578, 0.6425], ["Se", "2a", 0, 0, 0]], "relaxed_in": "r²SCAN+U (U = 1.7 eV on Mn)", "starting_structure": "a calculated one from the Materials Project"}, "ground_state": {"method": "r²SCAN+U", "program": "dft", "energy_above_hull_meV_per_atom": 0, "magnetic_order": "antiferromagnetic"}, "notes_on_the_results": {"notes": ["Among the atoms of Mn, Vzz lies along 4 different directions.", "By Löwdin's projections, Mn's d orbitals hold 5.23 electrons, and dxy + dx²−y² − (dxz + dyz)/2 − dz² is −0.03, with z along the axis of Vzz. These counts move charge from anions to cations, so they compare only between sites with like neighbours, and to about 0.03 electron. A positive imbalance makes Vzz more positive, but uneven p orbitals, which aren't counted, often outweigh it.", "Where the asymmetry is near 1, Vzz's sign and axis say little."]}, "run_times": {"this_property": ["r²SCAN+U single point with electric field gradients (46 atoms, 5×5×5 k-mesh, spin-polarised): 1.7 min on 16 vCPUs (AMD EPYC).", "r²SCAN+U single point (46 atoms, 5×5×5 k-mesh, spin-polarised): 2.2 min on 16 vCPUs (AMD EPYC).", "Together these used 64 vCPU-minutes."]}}